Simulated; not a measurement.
{"formula": "HfZnAl4", "space_group": "Cmmm", "property": "plasma frequency and Fermi velocity", "method": {"name": "r²SCAN", "program": "The DFT code and BoltzTraP2 26.3.1", "known_error": "In our tests on 28 metals, its plasma frequencies missed the measured ones by 13% in the median and were mostly too high, most of all in the magnets Fe and FeSn, at 1.7 and 2.6 times the measured."}, "notes": ["BoltzTraP2 interpolated the bands from 904 irreducible k-points. The sums over the Fermi surface are at 300 K, without spin–orbit coupling. The plasma frequency is Drude's, unscreened. All electrons are taken to have one mean free path λ, which isn't calculated. Correlations that make electrons heavier are left out."], "structure": {"cell": {"a": 4.047, "b": 12.279, "c": 3.968}, "sites": [["Hf", "2a", 0, 0, 0], ["Zn", "2c", 0.5, 0, 0.5], ["Al", "4i", 0, 0.3348, 0], ["Al", "4j", 0, 0.1698, 0.5]], "relaxed_in": "r²SCAN", "starting_structure": "a calculated one from the Alexandria database"}, "values": {"plasma_frequency_eV": 4.92, "rms_fermi_velocity_1e5_m_per_s": 6.66, "resistivity_times_mean_free_path_1e-16_ohm_m2": 14.7, "lowest_plasma_frequency_eV": 4.06, "highest_plasma_frequency_eV": 5.84, "resistivity_times_mean_free_path_along_best_axis_1e-16_ohm_m2": 11.5, "resistivity_times_mean_free_path_along_worst_axis_1e-16_ohm_m2": 19.0}, "ground_state": {"method": "r²SCAN", "program": "dft", "energy_above_hull_meV_per_atom": 90, "magnetic_order": "none"}, "notes_on_the_results": {"notes": ["The plasma frequency is 5.84 eV along a, 4.69 along b and 4.06 along c, with a root mean square of 4.92. On their own k-mesh, these sums have 0.34 states per eV and atom at the Fermi level.", "The resistivity times λ is 11.5 × 10⁻¹⁶ Ω m² along a, 15.7 along b and 19.0 along c, with a harmonic mean of 14.7."]}, "run_times": {"this_property": ["r²SCAN single point with band energies (6 atoms, 480 k-points, bands at 136 k-points): 6 s on 4 vCPUs (AMD EPYC).", "r²SCAN single point with band energies, 4 runs (6 atoms, 480 k-points): from 5 s (bands at 320 k-points) to 9 s (bands at 904 k-points) on 16 vCPUs, summing to 28 s.", "BoltzTraP2, band interpolation and Boltzmann transport, 3 runs (6 atoms, 4 bands): from 10 s (136 irreducible k-points) to 15 s (904 irreducible k-points) on 4 vCPUs (AMD EPYC), summing to 36 s.", "Together these used 10 vCPU-minutes."]}}